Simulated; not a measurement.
{"formula": "PbBi2Te4", "space_group": "R-3m", "property": "large polarons", "method": {"name": "r²SCAN+rVV10, by Fröhlich's model and Feynman's solution of it, from the band masses, the Born charges and the vibrations at Γ, with the response to a field in r²SCAN", "program": "dft", "known_error": "In our tests on six simple semiconductors and halides, the electrons' coupling lay within 20% of the value that follows from measurements in five (listed by Devreese, arXiv:cond-mat/0004497) and was half of it in CuCl (whose measured phonon we took from memory), and holes, edges of d or f bands and compounds of Pb, Bi or Po weren't tested."}, "notes": ["Spin–orbit coupling is left out. Where an edge is made of the levels of Pb or Bi or Te, other than s levels, it can change that carrier's mass severalfold, and the other values change with the mass.", "Masses are in electron masses, at the polar phonons' energy from each band edge, and α is the Fröhlich coupling. The model leaves out short-range forces, which can trap a carrier whatever its α.", "Here k is in the reciprocal vectors of the cell that is given.", "The remaining notes are on the crystal's structure and ground state.", "The ground state's two gaps alone don't show whether spin–orbit coupling has inverted the bands.", "Without spin–orbit coupling, the gap in r²SCAN+rVV10 of a compound of Pb, Bi or Po can be far wider than the real one, as it is in PbTe and Bi₂Te₃.", "With spin–orbit coupling a gap in r²SCAN+rVV10 is usually too narrow, unless the bands are inverted, so it needn't be nearer the real one than the gap without."], "caution": "Some of these results are doubtful; see the notes after them.", "values": {"electron_frohlich_coupling": 0.339, "electron_polaron_binding_meV": 5.0, "electron_polaron_mass_m_e": 0.15, "hole_frohlich_coupling": 0.368, "hole_polaron_binding_meV": 5.4, "hole_polaron_mass_m_e": 0.18, "mean_longitudinal_polar_phonon_meV": 15}, "structure": {"cell": {"a": 4.445, "c": 42.489}, "sites": [["Pb", "3a", 0, 0, 0], ["Bi", "6c", 0, 0, 0.4267], ["Te", "6c", 0, 0, 0.1329], ["Te", "6c", 0, 0, 0.2876]], "relaxed_in": "r²SCAN+rVV10", "starting_structure": "a calculated one from the Materials Project"}, "ground_state": {"method": "r²SCAN+rVV10", "program": "dft", "energy_above_hull_meV_per_atom": 0, "magnetic_order": "none"}, "notes_on_the_results": {"notes": ["ε∞ is 24.60 and ε₀ is 87.9, and 1/ε∞ − 1/ε₀, as a mean over directions, is 0.0282. The longitudinal polar modes that screen most lie between 11 and 16 meV.", "Electrons, at the zone-boundary point k = (0, 0, 1.5): the conductivity mass is 0.14, and α uses ⟨√m⟩² = 0.16. Summed over the polar modes, α is 0.34, and with a mean phonon of 15 meV the length √(ħ/2mω) is 40.5 Å. The polaron is bound by 5.0 meV, and its mass is 0.15. With the band's anisotropy, the coupling is taken to add to the polaron's mass as α = 0.39 would in a round band. By direction and band, the masses run from about 0.10 to 0.46 or more, so one mass stands for them only roughly.", "Holes, at the zone-boundary point k = (0, 0, 1.5): the conductivity mass is 0.17, and α uses ⟨√m⟩² = 0.19. Summed over the polar modes, α is 0.37, and with a mean phonon of 15 meV the length √(ħ/2mω) is 37.3 Å. The polaron is bound by 5.4 meV, and its mass is 0.18. With the band's anisotropy, the coupling is taken to add to the polaron's mass as α = 0.44 would in a round band. By direction and band, the masses run from about 0.12 to 0.63 or more, so one mass stands for them only roughly.", "With so narrow a calculated gap, ε∞ and a light band's mass can be far off, and the polarons' values with them.", "Spin–orbit coupling more than halves the gap in r²SCAN+rVV10, so these values, which leave it out, may be far off.", "The remaining notes are on the crystal's structure and ground state.", "Learned potentials relaxed some other structures of this formula and put them higher, and DFT didn't calculate them, so one may still be lower."]}, "run_times": {"this_property": ["r²SCAN+rVV10 finite-difference Γ-point phonons with their ground state (7 atoms, 169 k-points): 2.0 min on 4 vCPUs (Intel Xeon 6975P-C).", "r²SCAN DFPT permittivity and Born charges with their ground state (7 atoms, 169 k-points, 289-point k-mesh for the density and further k-points of its own for the field's response): 3.6 min on 4 vCPUs (Intel Xeon 6975P-C).", "r²SCAN+rVV10 single point with band energies, 6 runs (7 atoms, 49 k-points): from 7 s (bands at 1 k-point) to 22 s (bands at 56 k-points) on 4 vCPUs (Intel Xeon), summing to 65 s.", "Together these used 27 vCPU-minutes."]}}